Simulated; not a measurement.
{"material": "Sn(100) on Sr-ended SrHfO₃(101) (orthorhombic perovskite structure)", "family": "metal films on oxides and halides", "design": {"metal": "Sn(100)", "substrate": "SrHfO3(101):Sr"}, "interface": "Sn(100) on Sr-ended SrHfO₃(101) (orthorhombic perovskite structure)", "metal_structure": "β-tin", "model": "A clean film on a clean face, at 0 K. It is strained to a common cell with at least six of its atoms to a layer, and never to a smaller one or a multiple of that, even where the two lattices match, so it usually meets the face at many different sites. The work of adhesion is the work to part them, or twice the metal's surface energy if that is less. The contact angle follows from it by the Young–Dupré equation.", "method": "r²SCAN+rVV10 with PAW, in the DFT code. The learned potential PET-MAD searched for the face's reconstruction and the film's placing, and DFT relaxed the lowest that it found, with the ceramic's lower half held and the film's outer layers rigid. There is no dipole correction. Each material's crystal, the ceramic's surface energy and the metal's were calculated once beforehand, and aren't among this design's timed runs. The crystals are from the DFT code, and a surface energy whose method isn't given above is from the DFT code.", "check_against_measurements": {"summary": "The work of adhesion was compared with published wetting, mostly read at second hand (Harding 1970, Ogino 1973, Li 1992, Gladkikh 2015, and others). Nearly all is of liquid drops, whose works were divided by 0.78, the median ratio of the liquids' measured tensions to the calculated surface energies. On 46 pairs, changes were 0.73 J/m² off, against 0.84 for predicting none, but changes of substrate alone were no better than predicting none, and Fe, Co and Ni on silica came out about 1 J/m² too low. So the least change is supported only for a change of metal. A single contact angle, fitted to all pairs, does better, at 0.60. Pairs that reacted in the laboratory were left out, though some are allowed here, such as Ti on MgO. The angle was not scored, and the height and the barrier are unchecked. Three pairs that were found later, on Y₂O₃ and BaTiO₃, were missed by 0.4 to 0.6 J/m², and leave those figures nearly as they are. Only 16 of the listed crystals were compared, so the rest are unchecked, as are films of Sb, Bi and compounds.", "properties": {"work of adhesion": {"bar": "missed, with an error in a change of 0.73 J/m² where at most 0.45 was allowed, and 73% of signs right where 80% were needed", "least_change_taken_as_resolved": "0.8 J/m²"}}, "failed": {"a work of adhesion's change between two substrates": "an error in a change of 0.68 J/m², against a bar of 0.45 and 0.60 for predicting no change"}}, "known_limit": "The work to part is the strained film's, while the metal's surface energy is the unstrained one. The contact angle, the cap on the work of adhesion and any interface energy therefore mix the two, and may be biased where the strain changes the film's area by over 5%, as it does in this cell. The size of that bias wasn't calculated.", "warnings": ["This face's ending names its highest atoms, or an ionic crystal's highest cation, which needn't make up its whole outer plane.", "To fit the cell, the film is strained by over 7% in one direction, far more than a thick film would hold. The work to part is that strained film's, while the metal's surface energy, which sets the contact angle and caps the work of adhesion, is the unstrained one."], "caution": "Some of these results are doubtful; see the notes after them.", "work_of_adhesion_J_per_m2": 0.81, "work_to_part_J_per_m2": 0.81, "work_to_part_before_sides_relax_J_per_m2": 0.91, "work_to_part_by_PET_MAD_J_per_m2": 0.64, "given_back_as_sides_relax_J_per_m2": {"film": 0.01, "ceramic": 0.08}, "contact_angle_degrees": null, "metal_surface_energy_J_per_m2": 0.59, "ceramic_surface_energy_mean_of_both_faces_J_per_m2": 1.5, "first_layer_above_highest_ceramic_atom_angstrom": 3.07, "first_layer_to_nearest_ceramic_atom": {"Sn–O": {"least_angstrom": 2.19, "mean_angstrom": 3.64, "film_atoms": 8, "film_atoms_near_the_least": 2, "near_means_within_angstrom": 0.35}, "Sn–Hf": {"least_angstrom": 4.3, "mean_angstrom": 5.54, "film_atoms": 8, "film_atoms_near_the_least": 2, "near_means_within_angstrom": 0.35}, "Sn–Sr": {"least_angstrom": 3.31, "mean_angstrom": 3.8, "film_atoms": 8, "film_atoms_near_the_least": 5, "near_means_within_angstrom": 0.35}}, "in_the_top_angstrom_of_a_cell_of_the_bare_face": "4 O and 4 Sr", "area_angstrom2": 66.4, "film_principal_strains": [-0.018, -0.087], "angle_as_laid_between_film_shortest_in_plane_bond_and_face_shortest_repeat_degrees": 30.9, "k_mesh": [3, 3, 1], "electron_barrier_with_HSE06_edges_eV": 2.27, "ceramic_HSE06_gap_on_its_mesh_eV": 5.88, "barrier_range_over_the_middle_atoms_eV": 0.38, "barrier_definition": "The bulk's HSE06 conduction edge, lined up on the electrostatic potential at the slab's middle atoms, less the slab's r²SCAN+rVV10 Fermi level. The range is the span of those atoms' line-ups. That span is between single sites of a thin, relaxed slab, and isn't the mean's error. In 173 test designs the innermost atoms alone moved the mean by at most about 0.25 eV.", "crystals": ["SrHfO₃ is indexed in Pnma, with a = 5.781 Å, b = 8.139 Å, c = 5.754 Å, as DFT relaxed it. It started from the Materials Project's entry mp-3378, which PET-MAD relaxed first."], "structure_relaxed_by_PET_MAD": {"cell_angstrom": [[0.0, 8.139, 0.0], [-8.156, 0.0, 0.0], [0.0, 0.0, 34.427]], "elements": ["O", "O", "O", "O", "Hf", "Hf", "Hf", "Hf", "O", "O", "O", "O", "Sr", "Sr", "O", "O", "O", "O", "Sr", "Sr", "O", "O", "O", "O", "Hf", "Hf", "Hf", "Hf", "O", "O", "O", "O", "Sr", "Sr", "O", "O", "O", "O", "Sr", "Sr", "O", "O", "O", "O", "Hf", "Hf", "Hf", "Hf", "O", "O", "O", "O", "Sr", "Sr", "O", "O", "O", "O", "Sr", "Sr", "Sn", "Sn", "Sn", "Sn", "Sn", "Sn", "Sn", "Sn", "Sn", "Sn", "Sn", "Sn", "Sn", "Sn", "Sn", "Sn", "Sn", "Sn", "Sn", "Sn", "Sn", "Sn", "Sn", "Sn", "Sn", "Sn", "Sn", "Sn", "Sn", "Sn", "Sn", "Sn"], "positions_angstrom": [[-6.122, 2.038, 5.5], [-4.033, 4.129, 5.71], [-4.033, 8.087, 5.711], [-1.865, 6.107, 5.634], [-6.05, 0.064, 5.914], [-2.015, 8.111, 5.94], [-2.015, 4.103, 5.939], [-6.05, 4.012, 5.914], [-2.011, 2.037, 6.118], [-8.111, 0.047, 6.132], [-8.111, 4.029, 6.132], [-6.13, 6.108, 6.062], [-4.105, 6.106, 7.646], [-8.143, 6.106, 7.68], [-5.843, 3.756, 7.849], [-5.844, 0.319, 7.849], [-2.254, 7.852, 7.866], [-2.255, 4.36, 7.866], [-8.049, 2.038, 7.774], [-3.907, 2.037, 7.86], [-1.764, 2.035, 9.518], [-8.105, 4.385, 9.659], [-8.106, 7.824, 9.66], [-5.722, 6.105, 9.631], [-1.977, 0.008, 9.923], [-6.075, 0.005, 9.916], [-6.074, 4.066, 9.916], [-1.978, 4.063, 9.923], [-6.416, 2.035, 10.115], [-4.029, 0.302, 10.154], [-4.029, 3.768, 10.154], [-2.215, 6.104, 10.237], [-0.021, 6.113, 11.777], [-4.137, 6.118, 11.832], [-1.723, 3.754, 11.94], [-1.742, 0.309, 11.963], [-6.272, 7.832, 11.948], [-6.303, 4.381, 11.973], [-3.899, 2.04, 11.985], [-8.007, 2.03, 12.058], [-5.78, 2.057, 13.685], [-4.02, 4.395, 13.772], [-3.978, 7.78, 13.816], [-1.581, 6.115, 13.759], [-6.027, 8.116, 14.054], [-6.051, 4.09, 13.992], [-1.95, -0.0, 13.992], [-1.98, 4.056, 14.037], [-2.33, 2.021, 14.21], [-8.078, 0.325, 14.195], [-8.071, 3.744, 14.27], [-6.287, 6.093, 14.414], [-4.025, 6.086, 15.891], [-0.158, 5.987, 15.888], [-5.841, 3.804, 16.159], [-5.824, 0.408, 15.986], [-2.066, 7.89, 16.131], [-2.173, 4.435, 15.977], [-7.822, 1.955, 16.009], [-4.023, 2.038, 15.997], [-8.036, 10.154, 19.376], [-10.114, 8.073, 18.298], [-14.102, 12.154, 18.329], [-12.108, 14.215, 19.373], [-12.078, 10.151, 19.347], [-14.152, 8.115, 20.1], [-10.036, 12.212, 20.117], [-16.161, 6.083, 19.222], [-9.98, 12.32, 23.126], [-12.04, 10.273, 22.261], [-7.96, 6.205, 22.153], [-14.077, 8.229, 23.12], [-7.938, 10.287, 22.355], [-9.978, 8.252, 23.008], [-14.067, 12.338, 23.012], [-12.02, 14.352, 22.347], [-8.203, 10.037, 25.994], [-10.242, 8.002, 25.994], [-14.32, 12.072, 25.994], [-12.281, 14.107, 25.994], [-10.752, 11.563, 25.994], [-12.791, 9.529, 25.994], [-8.713, 13.598, 25.994], [-14.83, 7.494, 25.994], [-9.222, 13.09, 28.927], [-11.262, 11.055, 28.927], [-7.183, 6.985, 28.927], [-13.301, 9.02, 28.927], [-7.693, 10.546, 28.927], [-9.732, 8.511, 28.927], [-13.81, 12.581, 28.927], [-11.771, 14.616, 28.927]]}, "structure_relaxed_by_DFT": {"cell_angstrom": [[0.0, 8.139, 0.0], [-8.156, 0.0, 0.0], [0.0, 0.0, 34.427]], "elements": ["O", "O", "O", "O", "Hf", "Hf", "Hf", "Hf", "O", "O", "O", "O", "Sr", "Sr", "O", "O", "O", "O", "Sr", "Sr", "O", "O", "O", "O", "Hf", "Hf", "Hf", "Hf", "O", "O", "O", "O", "Sr", "Sr", "O", "O", "O", "O", "Sr", "Sr", "O", "O", "O", "O", "Hf", "Hf", "Hf", "Hf", "O", "O", "O", "O", "Sr", "Sr", "O", "O", "O", "O", "Sr", "Sr", "Sn", "Sn", "Sn", "Sn", "Sn", "Sn", "Sn", "Sn", "Sn", "Sn", "Sn", "Sn", "Sn", "Sn", "Sn", "Sn", "Sn", "Sn", "Sn", "Sn", "Sn", "Sn", "Sn", "Sn", "Sn", "Sn", "Sn", "Sn", "Sn", "Sn", "Sn", "Sn"], "positions_angstrom": [[-6.122, 2.038, 5.5], [-4.033, 4.129, 5.71], [-4.033, 8.087, 5.711], [-1.865, 6.107, 5.634], [-6.05, 0.064, 5.914], [-2.015, 8.111, 5.94], [-2.015, 4.103, 5.939], [-6.05, 4.012, 5.914], [-2.011, 2.037, 6.118], [-8.111, 0.047, 6.132], [-8.111, 4.029, 6.132], [-6.13, 6.108, 6.062], [-4.105, 6.106, 7.646], [-8.143, 6.106, 7.68], [-5.843, 3.756, 7.849], [-5.844, 0.319, 7.849], [-2.254, 7.852, 7.866], [-2.255, 4.36, 7.866], [-8.049, 2.038, 7.774], [-3.907, 2.037, 7.86], [-1.764, 2.035, 9.518], [-8.105, 4.385, 9.659], [-8.106, 7.824, 9.66], [-5.722, 6.105, 9.631], [-1.977, 0.008, 9.923], [-6.075, 0.005, 9.916], [-6.074, 4.066, 9.916], [-1.978, 4.063, 9.923], [-6.416, 2.035, 10.115], [-4.029, 0.302, 10.154], [-4.029, 3.768, 10.154], [-2.215, 6.104, 10.237], [-0.025, 6.108, 11.775], [-4.14, 6.108, 11.83], [-1.725, 3.749, 11.928], [-1.748, 0.311, 11.949], [-6.287, 7.834, 11.934], [-6.314, 4.371, 11.958], [-3.912, 2.036, 11.984], [-8.017, 2.026, 12.051], [-5.803, 2.045, 13.682], [-4.039, 4.373, 13.748], [-4.001, 7.784, 13.783], [-1.623, 6.106, 13.719], [-6.045, 8.108, 14.036], [-6.067, 4.078, 13.981], [-1.973, -0.01, 13.974], [-1.999, 4.05, 14.018], [-2.342, 2.013, 14.177], [-8.098, 0.294, 14.179], [-8.089, 3.739, 14.239], [-6.313, 6.083, 14.368], [-4.057, 6.074, 15.864], [-0.185, 5.996, 15.836], [-5.853, 3.796, 16.125], [-5.842, 0.374, 15.972], [-2.113, 7.877, 16.096], [-2.186, 4.429, 15.955], [-7.836, 1.944, 15.978], [-4.042, 2.019, 15.951], [-8.081, 10.147, 19.316], [-10.163, 8.06, 18.275], [-14.14, 12.138, 18.31], [-12.15, 14.207, 19.299], [-12.1, 10.16, 19.278], [-14.17, 8.13, 19.956], [-10.063, 12.229, 19.966], [-16.179, 6.102, 19.129], [-9.968, 12.335, 22.976], [-12.021, 10.288, 22.174], [-7.947, 6.221, 22.039], [-14.078, 8.234, 22.974], [-7.914, 10.313, 22.268], [-9.946, 8.273, 22.904], [-14.044, 12.367, 22.902], [-11.995, 14.385, 22.254], [-8.182, 10.051, 25.855], [-10.221, 8.016, 25.855], [-14.299, 12.086, 25.855], [-12.26, 14.12, 25.855], [-10.731, 11.577, 25.855], [-12.77, 9.542, 25.855], [-8.692, 13.612, 25.855], [-14.809, 7.507, 25.855], [-9.202, 13.103, 28.789], [-11.241, 11.068, 28.789], [-7.162, 6.999, 28.789], [-13.28, 9.033, 28.789], [-7.672, 10.56, 28.789], [-9.711, 8.525, 28.789], [-13.79, 12.594, 28.789], [-11.75, 14.629, 28.789]]}, "notes_on_the_results": {"warnings": ["The first layer's atoms have moved sideways against one another by 1.0 Å in rms, so that layer has turned or rearranged under the rest of the film, and the results are for that structure. In PET-MAD this placing takes 0.64 J/m² to part, against a median of 0.63 for all 16.", "The first layer has been pulled out of shape. For 2 of its 8 Sn, the nearest atom of the film's other layers is 4.60 to 4.64 Å away, against 3.02 Å as it was laid. Parting the film just behind that layer wasn't calculated.", "In every placing that PET-MAD tried, some atom left its layer, so this interface is not abrupt."], "why_null": "Values of contact_angle_degrees that aren't known to be sound are left out."}, "run_times": ["search of a film's placings with PET-MAD (92 atoms): 166 s on 16 vCPUs (AMD EPYC).", "r²SCAN+rVV10 relaxation of a slab, 5 runs (32 to 92 atoms): 54 to 254 s each on 16 vCPUs (AMD EPYC).", "r²SCAN+rVV10 relaxation of a joined cell (92 atoms): 219 s on 16 vCPUs (AMD EPYC).", "r²SCAN+rVV10 relaxation of a bare slab, 2 runs (60 atoms): 40 to 403 s each on 16 vCPUs (AMD EPYC).", "r²SCAN+rVV10 relaxation of a bare film in the DFT code, 2 runs (32 atoms): 66 to 79 s each on 16 vCPUs (AMD EPYC).", "r²SCAN+rVV10 single point of a crystal (20 atoms): 10 s on 16 vCPUs (AMD EPYC).", "HSE06 single point of a crystal (20 atoms): 48 s on 16 vCPUs (Intel Xeon).", "r²SCAN+rVV10 single point of a joined cell (92 atoms): 146 s on 16 vCPUs (Intel Xeon)."]}